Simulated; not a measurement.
{"formula": "Rb2Pt3NpO12", "space_group": "R-3m", "property": "magnetic ground state among collinear orders", "method": {"name": "r²SCAN", "program": "dft", "known_error": "On oxides and halides that come out as metals without a U in our tests, it told rightly whether a magnet has a net moment or is an antiferromagnet in 25 of 44, and gave moments to 32 of 38 that have no magnetic order."}, "notes": ["The moments are spins alone, and a site's is that within a sphere whose radius is about 0.4 of its atom's shortest bond.", "A label such as O2 counts that element's sites, in the structure's order.", "The values with spin–orbit coupling rest on a further run, with no atom moved and the spins started along c. All the others leave it out.", "Without a U, r²SCAN can turn an insulating oxide or halide with moments into a metal.", "r²SCAN can give a metal moments that are too large, or that the real one lacks, and can choose the wrong order."], "caution": "Some of these results are doubtful; see the notes after them.", "structure": {"cell": {"a": 7.136, "c": 18.541}, "sites": [["Rb", "6c", 0, 0, 0.3823], ["Pt", "9d", 0.5, 0, 0.5], ["Np", "3a", 0, 0, 0], ["O", "18h", 0.1322, 0.8678, 0.9376], ["O", "18h", 0.1363, 0.8637, 0.1906]], "relaxed_in": "r²SCAN", "starting_structure": "a calculated one from the Alexandria database"}, "values": {"magnetic_order": "ferromagnetic", "kind_of_order_is_decided_in_this_method": false, "net_moment_μB_per_formula_unit": 3.0, "magnetisation_T": 0.13, "site_moments_μB": {"Pt": 0.28, "O2": 0.29}, "spin_polarisation_at_fermi_level_percent": -78, "whole_band_gap_of_the_insulating_spin_eV": 0.56, "with_spin_orbit": {"sizes_of_spin_moments_μB": {"Pt": 0.24, "O": {"from": 0.0, "to": 0.25}}, "net_spin_moment_μB_per_formula_unit": 2.55}, "without_it_on_the_same_k_points": {"sizes_of_spin_moments_μB": {"Pt": 0.28, "O": {"from": 0.01, "to": 0.28}}, "net_spin_moment_μB_per_formula_unit": 3.0}, "list_of_orders": [{"order": "spins opposed in none of the Pt–Pt pairs at 6.18 Å, all at 6.51 Å, none at 7.14 Å and all at 7.43 Å", "energy_meV_per_magnetic_atom": -0.1}, {"order": "parallel spins", "energy_meV_per_magnetic_atom": 0}, {"order": "spins opposed in all of the Pt–Pt pairs at 6.18 Å, all at 6.51 Å, 2/3 at 7.14 Å and 2/3 at 7.43 Å (0.3 μB on only 2/3 of the Pt)", "energy_meV_per_magnetic_atom": 4.3}, {"order": "spins opposed in 2/3 of the Pt–Pt pairs at 7.14 Å and 2/3 at 7.43 Å (0.3 μB on only 1/3 of the Pt)", "energy_meV_per_magnetic_atom": 22}]}, "ground_state": {"method": "r²SCAN", "program": "dft", "energy_above_hull_meV_per_atom": 72}, "notes_on_the_results": {"notes": ["By their coarse meshes of k-points, the list's energies can be several meV off.", "The polarisation is averaged over about 0.1 eV, and is negative since it favours the minority spin.", "The magnetic order is undecided, since the lowest states are too close to rank with confidence. One of them has opposed spins and no net moment, and the values are for another.", "This is the lowest state found from eight collinear starts. The list's distances and energies, per Pt, are from rougher runs with fewer k-points, on the structure relaxed from parallel spins. The differences below zero are too small for those runs to tell, and the lowest had no final run. The list leaves out further states, from +22 up.", "It is a half-metal, with its gap in the majority spin. The polarisation's average reaches an edge of that gap, so the polarisation isn't a half-metal's 100% in the other spin, and the crystal may only be near one.", "Spin–orbit coupling takes the ground state's density of states at the Fermi level from 0.09 to 0.18 per eV per atom."]}}